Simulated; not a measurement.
{"subject": "A step of wet etching: the Si–N bond of Si(NH₂)₂(OH)–NHSiH₃, attacked in water by OH⁻, with 1 further water molecule", "context": "The cluster is a free molecule that stands for one site of silicon nitride, with no lattice to hold it. The etchant is met in TMAH, KOH and ammonia baths. Clusters and etchants are crossed systematically, so this needn't be a workable etch, and one step's rate isn't a film's etch rate.", "cluster_smiles": "N[Si:1](N)(O)[NH:2][SiH3]", "etchant_smiles": "[OH-:3]", "numbered_atoms": "1 is the centre, 2 leaves it, and 3 or an atom like it attacks. Protons on N, O, S and halogens are free to move, so the names are of the starting forms.", "total_charge": -1, "method": {"search": "A learned potential (OrbMol-v2), with a correction for the solvent that we fitted to DFT, searched at random for the complexes, intermediates and saddles, with protons passing directly or by way of the other molecules. It kept only paths on which the named etchant breaks the named bond, though a water may bind the centre too, and which leave the cluster's other bonds whole. So an attack by another of the molecules, on another bond or on a capping group may be faster. Most of that search ran on a quicker network that we taught to copy the potential, which then refined the lowest. All structures are closed shells, so no path by way of radicals, or of the solid's own electrons and holes, was searched.", "structures_and_vibrations": "B3LYP-D4 in PySCF, in a C-PCM continuum of water with SMD's radii (but at least 2 Å for metals), then converged the lowest candidates, followed each saddle downhill to both its ends by relaxations in short steps, and gave the vibrations, by differences of its forces. Its basis is def2-SVP on H to F, and def2-TZVP on heavier atoms without the main groups' f functions, with diffuse functions on N, chalcogens and halogens. Every structure, vibration and energy here is from DFT or beyond. ", "energies": "Final energies are single points by PySCF, in the def2-TZVPD basis with density fitting, in SMD's continuum of water at 25 °C, with SMD18's radii for Br and I and at least 2 Å for each metal. Elements past Kr have def2's scalar-relativistic core potentials, and there is no other relativity, no spin–orbit coupling and no counterpoise correction. The second continuum is C-PCM, with 1.2 times the van der Waals radii (1.32 Å for H, and at least 2.4 Å for metals) and no surface tensions. The values in a vacuum are on the same structures. There most ions with two or more negative charges don't bind their last electrons, which only the basis holds in. CCSD(T) is a composite estimate of its basis limit in a vacuum, with ωB97M-V's solvation energy added: Hartree–Fock in quadruple zeta, MP2's correlation extrapolated from triple and quadruple zeta (both by PySCF), and Psi4's DLPNO-CCSD(T) less its local MP2 in triple zeta, with its normal cut-offs, but for a tight one on pairs and looser ones on triples. The bases are jun-cc-pV(n+d)Z for H, B to F and Al to Cl, cc-pwCVnZ for the d block, and aug-cc-pwCVnZ less its highest diffuse shell for the heavier p block, with core potentials from Cu on. The d block's outer cores and the heavier p block's d shells are correlated, and other cores are frozen. On 14 small reactions of ours, the local approximation was 0.014 eV (0.6% of their mean size) from canonical CCSD(T) on average, and at most 0.04 eV (3%), and bound every complex a little too weakly.", "charges_and_bond_orders": "Charges, Wiberg's bond orders (both in intrinsic atomic orbitals) and frontier levels are ωB97M-V's in SMD. Atoms are numbered by their lines in that point's own structure, and angles are in degrees.", "free_energies": "A free energy adds to each method's energy the zero-point and thermal terms of a rigid rotor and harmonic oscillator, with Grimme's free-rotor entropy for soft modes, at 1 mol/L. Each state is the lowest arrangement that was found for it, with no symmetry number or entropy of conformers, so values are for one bond. Changes of conformer and of hydrogen bonds, the moves of protons away from an intermediate's centre or within the reactants' and products' complexes, and a metal's uptake of water are all taken to be fast.", "barriers_and_rates": "The barrier is the largest rise in free energy along the path, from the separate reactants, their complex, or any intermediate that is reached before that rise's top. B3LYP-D4, with estimated thermal terms, judges which minima off the path are so reached. But where such a minimum seemed deep enough to raise the barrier, and its way in lay within about 30 kJ/mol of that top, ωB97M-V at 25 °C settles it for all methods. Every method's barrier is along the path that is lowest by ωB97M-V, which needn't be its own lowest. Rates are Eyring's, with no tunnelling or recrossing. The continuum is that of pure water at 25 °C at every temperature, which is a rough stand-in for a hot or concentrated bath, and its own entropy is counted in the energy. Bringing molecules together costs a gas's entropy here, so a barrier from the separate reactants probably grows too fast with temperature, by roughly 15 kJ/mol in 100 K, and these rates give no reliable activation energy."}, "known_errors": "These calculations missed their check against measurements, in every method. On 31 measured rates of molecules in water, ωB97M-V's barriers are 13 kJ/mol (17%) off on average, which is over a hundredfold in rate. It orders 49 of 53 clearly different pairs of molecules' rates rightly, but its differences are about as far off as the measured ones are large. Against 19 etch rates of Si, Ge and their compounds, each taken as one site's barrier, it's 27 kJ/mol (30%) off, and orders only 16 of 21 clear pairs rightly, so it doesn't predict selectivities. Its 22 activation energies are 30 kJ/mol (51%) too low on average. No molecule tested an oxidation, fluoride's attack on Si, or any bond of Si or Ge but Si–O, and nothing tested HfO₂, ZrO₂, a low-k film or any III–V compound but AlN. For Si–N bonds, ωB97M-V's barriers are 38 kJ/mol (40%) too low on average against six etch rates of silicon nitride, and they wrongly make it faster than silica in dilute HF. The continuum alone hydrates a small ion too weakly, so with few waters the separate reactants lie too high, by tens of kJ/mol where there are none, and the levels above them are too low. The barrier can still be much higher, with so little water to carry a proton or hydrate the group that leaves. Water's own path also runs in such a bath, so a barrier above water's doesn't mean that this etchant slows the step. In our own tests, three new searches in place of the one, with an earlier and less thorough way of following them up, moved 102 barriers by 4 kJ/mol (6%) on average, 13 of them by over 10, and by at most 26. Converging and vibrating the structures again in a triple-zeta basis on every atom moved 21 smaller cases' barriers by 1.2 kJ/mol (1.4%) on average, and by at most 4. The forces leave out the grid's response. Adding it, on a finer grid, moved 34 structures' free energies by 0.3 kJ/mol on average (0.4% of a typical barrier), and by at most 3.", "separate_reactants": {"about": "The zero of every level is the cluster alone at 1 mol/L, and the etchant together with its waters at 1 mol/L, each in the continuum.", "cluster": {"centre": "Si2", "centre's_charge": 1.8, "centre's_neighbours": [{"atoms": "Si2–N5", "group": "NH(Si), which leaves", "length_ang": 1.723, "bond_order": 0.75, "charge": -1.21, "hydrogen_bonds_accepted": 0}, {"atoms": "Si2–N1", "group": "NH₂", "length_ang": 1.705, "bond_order": 0.84, "charge": -1.05, "hydrogen_bonds_accepted": 0, "angle_from_the_leaving_atom": 107}, {"atoms": "Si2–N3", "group": "NH₂", "length_ang": 1.713, "bond_order": 0.81, "charge": -1.06, "hydrogen_bonds_accepted": 0, "angle_from_the_leaving_atom": 121}, {"atoms": "Si2–O4", "group": "OH", "length_ang": 1.667, "bond_order": 0.7, "charge": -0.92, "hydrogen_bonds_accepted": 0, "angle_from_the_leaving_atom": 100}], "highest_filled_eV": -9.376, "lowest_empty_eV": 0.776}, "etchant_with_its_waters": {"molecules": "OH⁻ + H₂O", "highest_filled_eV": -9.357}}, "mechanism": "associative: the centre takes a new group, and the bond breaks afterwards", "lowest_path_found": [{"point": "the reactants' complex", "molecules": "Si₂H₈N₃O⁻ + 2 H₂O", "free_energy_at_25_C_kJ_per_mol": {"ωB97M-V": -7.0, "PBE0-D3(BJ)": -11.1, "r²SCAN-D4": -14.3, "LC-ωPBE-D3(BJ)": -3.1, "CCSD(T)": -9.7, "ωB97M-V in C-PCM": -16.4}, "energy_without_thermal_terms_by_ωB97M-V_kJ_per_mol": -64.1, "centre": "Si2", "centre's_charge": 1.74, "centre's_neighbours": [{"atoms": "Si2–N5", "group": "NH(Si), which leaves", "length_ang": 1.746, "bond_order": 0.71, "charge": -1.2, "hydrogen_bonds_accepted": 0}, {"atoms": "Si2–N1", "group": "NH₂", "length_ang": 1.759, "bond_order": 0.69, "charge": -1.03, "hydrogen_bonds_accepted": 1, "angle_from_the_leaving_atom": 114}, {"atoms": "Si2–N3", "group": "NH₂", "length_ang": 1.736, "bond_order": 0.77, "charge": -1.07, "hydrogen_bonds_accepted": 0, "angle_from_the_leaving_atom": 105}, {"atoms": "Si2–O4", "group": "O", "length_ang": 1.597, "bond_order": 0.97, "charge": -1.15, "hydrogen_bonds_accepted": 1, "angle_from_the_leaving_atom": 107}]}, {"point": "saddle 1", "what": "Between the two ends of its descents, Si2–O7 forms.", "unstable_mode_per_cm": "181i", "that_mode_mostly_changes": ["Si2–O7"], "free_energy_at_25_C_kJ_per_mol": {"ωB97M-V": 41.9, "PBE0-D3(BJ)": 45.6, "r²SCAN-D4": 39.3, "LC-ωPBE-D3(BJ)": 48.0, "CCSD(T)": 44.8, "ωB97M-V in C-PCM": 30.3}, "energy_without_thermal_terms_by_ωB97M-V_kJ_per_mol": -11.1, "centre": "Si2", "centre's_charge": 1.75, "centre's_neighbours": [{"atoms": "Si2–N5", "group": "NH(Si), which leaves", "length_ang": 1.741, "bond_order": 0.72, "charge": -1.2, "hydrogen_bonds_accepted": 0}, {"atoms": "Si2–N1", "group": "NH₂", "length_ang": 1.727, "bond_order": 0.79, "charge": -1.05, "hydrogen_bonds_accepted": 0, "angle_from_the_leaving_atom": 119}, {"atoms": "Si2–N3", "group": "NH₂", "length_ang": 1.755, "bond_order": 0.72, "charge": -1.06, "hydrogen_bonds_accepted": 0, "angle_from_the_leaving_atom": 104}, {"atoms": "Si2–O4", "group": "OH", "length_ang": 1.679, "bond_order": 0.69, "charge": -0.94, "hydrogen_bonds_accepted": 0, "angle_from_the_leaving_atom": 114}, {"atoms": "Si2–O7", "group": "OH", "length_ang": 2.413, "bond_order": 0.2, "charge": -1.0, "hydrogen_bonds_accepted": 1, "angle_from_the_leaving_atom": 80}]}, {"point": "intermediate 1", "what": "an adduct", "molecules": "Si₂H₁₀N₃O₂⁻ + H₂O", "free_energy_at_25_C_kJ_per_mol": {"ωB97M-V": 12.3, "PBE0-D3(BJ)": 16.1, "r²SCAN-D4": 11.2, "LC-ωPBE-D3(BJ)": 18.3, "CCSD(T)": 10.7, "ωB97M-V in C-PCM": 0.3}, "energy_without_thermal_terms_by_ωB97M-V_kJ_per_mol": -56.3, "centre": "Si2", "centre's_charge": 1.74, "centre's_neighbours": [{"atoms": "Si2–N5", "group": "NH(Si), which leaves", "length_ang": 1.761, "bond_order": 0.71, "charge": -1.18, "hydrogen_bonds_accepted": 0}, {"atoms": "Si2–N1", "group": "NH₂", "length_ang": 1.784, "bond_order": 0.69, "charge": -1.02, "hydrogen_bonds_accepted": 1, "angle_from_the_leaving_atom": 123}, {"atoms": "Si2–N3", "group": "NH₂", "length_ang": 1.784, "bond_order": 0.7, "charge": -1.02, "hydrogen_bonds_accepted": 1, "angle_from_the_leaving_atom": 123}, {"atoms": "Si2–O4", "group": "OH", "length_ang": 1.8, "bond_order": 0.52, "charge": -0.96, "hydrogen_bonds_accepted": 0, "angle_from_the_leaving_atom": 88}, {"atoms": "Si2–O7", "group": "OH", "length_ang": 1.804, "bond_order": 0.53, "charge": -0.99, "hydrogen_bonds_accepted": 0, "angle_from_the_leaving_atom": 89}]}, {"point": "saddle 2", "what": "Between the two ends of its descents, Si2–N5 breaks, H18 moves from O7 to O8 and H20 moves from O8 to N5.", "unstable_mode_per_cm": "1006i", "that_mode_mostly_changes": ["O8–H20", "N5–H20"], "free_energy_at_25_C_kJ_per_mol": {"ωB97M-V": 42.5, "PBE0-D3(BJ)": 40.1, "r²SCAN-D4": 31.2, "LC-ωPBE-D3(BJ)": 44.3, "CCSD(T)": 43.2, "ωB97M-V in C-PCM": 34.3}, "energy_without_thermal_terms_by_ωB97M-V_kJ_per_mol": -14.0, "centre": "Si2", "centre's_charge": 1.74, "centre's_neighbours": [{"atoms": "Si2–N5", "group": "NH₂(Si), which leaves", "length_ang": 2.037, "bond_order": 0.41, "charge": -1.05, "hydrogen_bonds_accepted": 0}, {"atoms": "Si2–N1", "group": "NH₂", "length_ang": 1.75, "bond_order": 0.74, "charge": -1.05, "hydrogen_bonds_accepted": 0, "angle_from_the_leaving_atom": 87}, {"atoms": "Si2–N3", "group": "NH₂", "length_ang": 1.742, "bond_order": 0.78, "charge": -1.05, "hydrogen_bonds_accepted": 0, "angle_from_the_leaving_atom": 88}, {"atoms": "Si2–O4", "group": "OH", "length_ang": 1.766, "bond_order": 0.57, "charge": -0.98, "hydrogen_bonds_accepted": 0, "angle_from_the_leaving_atom": 177}, {"atoms": "Si2–O7", "group": "OH", "length_ang": 1.701, "bond_order": 0.67, "charge": -0.97, "hydrogen_bonds_accepted": 0, "angle_from_the_leaving_atom": 89}], "other_changing_bonds": [{"atoms": "N5–H20", "length_ang": 1.247, "bond_order": 0.48}, {"atoms": "O8–H20", "length_ang": 1.273, "bond_order": 0.38}]}, {"point": "the products' complex", "molecules": "SiH₅N₂O₂⁻ + SiH₅N + H₂O", "free_energy_at_25_C_kJ_per_mol": {"ωB97M-V": -31.0, "PBE0-D3(BJ)": -31.3, "r²SCAN-D4": -37.7, "LC-ωPBE-D3(BJ)": -24.5, "CCSD(T)": -31.8, "ωB97M-V in C-PCM": -40.1}, "energy_without_thermal_terms_by_ωB97M-V_kJ_per_mol": -85.5, "centre": "Si2", "centre's_charge": 1.76, "centre's_neighbours": [{"atoms": "Si2–N5", "group": "NH₂(Si), which leaves", "length_ang": 3.766, "bond_order": 0, "charge": -1.02, "hydrogen_bonds_accepted": 1}, {"atoms": "Si2–N1", "group": "NH₂", "length_ang": 1.739, "bond_order": 0.75, "charge": -1.07, "hydrogen_bonds_accepted": 0}, {"atoms": "Si2–N3", "group": "NH₂", "length_ang": 1.738, "bond_order": 0.74, "charge": -1.08, "hydrogen_bonds_accepted": 0}, {"atoms": "Si2–O4", "group": "OH", "length_ang": 1.68, "bond_order": 0.68, "charge": -0.97, "hydrogen_bonds_accepted": 0}, {"atoms": "Si2–O7", "group": "O", "length_ang": 1.597, "bond_order": 0.98, "charge": -1.16, "hydrogen_bonds_accepted": 1}]}], "barrier": {"at_25_C_kJ_per_mol": {"ωB97M-V": 49.5, "PBE0-D3(BJ)": 56.7, "r²SCAN-D4": 53.5, "LC-ωPBE-D3(BJ)": 51.1, "CCSD(T)": 54.5, "ωB97M-V in C-PCM": 50.6}, "range_over_the_methods_kJ_per_mol": 7.2, "that_range_as_percent_of_ωB97M-V's_barrier": 15, "by_ωB97M-V_it_runs": "from the reactants' complex to saddle 2", "its_parts_by_ωB97M-V_kJ_per_mol": {"energy_in_a_vacuum": 54.7, "the_continuum": -4.6, "zero_point_energy": -6.7, "thermal_enthalpy": -3.5, "minus_T_times_entropy": 9.6}, "the_same_rise_by_the_structures'_B3LYP-D4_kJ_per_mol": 70.6}, "rates": [{"celsius": 25, "barrier_by_ωB97M-V_kJ_per_mol": 49.5, "log10_of_the_rate_per_second_with_1_mol_per_L_of_etchant": {"ωB97M-V": 4.1, "PBE0-D3(BJ)": 2.9, "r²SCAN-D4": 3.4, "LC-ωPBE-D3(BJ)": 3.8, "CCSD(T)": 3.3, "ωB97M-V in C-PCM": 3.9}, "log10_of_the_dilute_rate_constant_from_the_separate_reactants_by_ωB97M-V_L_per_mol_s": 5.4}, {"celsius": 80, "barrier_by_ωB97M-V_kJ_per_mol": 52.0, "log10_of_the_rate_per_second_with_1_mol_per_L_of_etchant": {"ωB97M-V": 5.2, "PBE0-D3(BJ)": 4.5, "r²SCAN-D4": 4.9, "LC-ωPBE-D3(BJ)": 4.5, "CCSD(T)": 4.8, "ωB97M-V in C-PCM": 5.2}}], "net_reaction": {"about": "That bond's reaction with the neutral reagent, between separate molecules in the continuum with no explicit water, each at 1 mol/L but for water, which is pure. Against eight measured equilibria, ωB97M-V's net reactions are 28 kJ/mol (109%) too favourable for the four in which HF replaces a borate's OH, and 6 (47%) off on average for the rest.", "smiles": "N[Si](N)(O)N[SiH3] + O >> N[SiH3] + N[Si](N)(O)O", "free_energy_at_25_C_kJ_per_mol": {"ωB97M-V": -39.7, "PBE0-D3(BJ)": -37.1, "r²SCAN-D4": -42.0, "LC-ωPBE-D3(BJ)": -36.2, "CCSD(T)": -38.1, "ωB97M-V in C-PCM": -42.7}, "energy_without_thermal_terms_by_ωB97M-V_kJ_per_mol": -24.9}, "other_saddles_or_held_points": {"about": "These are the structures' own B3LYP-D4 energies, with no thermal terms, above the reactants' complex. None is on the paths above.", "list": [{"between": ["intermediate 1", "an adduct"], "is_a_saddle": true, "energy_kJ_per_mol": 47.7, "changing_bonds_ang": ["N–H 1.29", "O–H 1.23"]}, {"between": ["intermediate 1", "an adduct"], "is_a_saddle": true, "energy_kJ_per_mol": 77.1, "changing_bonds_ang": ["N–H 1.21", "O–H 1.33"]}, {"between": ["the products' complex", "an adduct"], "is_a_saddle": true, "energy_kJ_per_mol": 82.0, "changing_bonds_ang": ["Si–N 2.47"]}]}, "starts_in_the_search": 9646, "series": ["Si–NHSiH₃, with NH₂ or OH on the centre, in which what changes is the number of OH groups on the centre", "Si(NH₂)₂(OH)–NHSiH₃ with each etchant"], "structures_ang": {"the separate cluster": ["N -0.468 0.579 2.081", "Si -0.015 0.574 0.437", "N 1.290 1.677 0.331", "O -1.118 1.071 -0.710", "N 0.180 -1.072 -0.034", "Si -0.251 -1.839 -1.521", "H -0.494 1.441 2.620", "H -1.112 -0.114 2.453", "H 1.650 1.953 -0.581", "H 2.042 1.643 1.017", "H -1.260 2.024 -0.802", "H 0.674 -1.667 0.631", "H -1.722 -1.955 -1.709", "H 0.326 -3.207 -1.509", "H 0.279 -1.109 -2.703"], "the reactants' complex": ["N 0.643 -1.617 -0.047", "Si 0.092 -0.026 0.462", "N -1.133 -0.450 1.617", "O -0.286 0.834 -0.828", "N 1.274 0.882 1.371", "Si 2.009 2.362 0.901", "O -1.614 -2.630 -1.432", "O -2.196 -0.019 -2.322", "H 1.366 -1.614 -0.768", "H 0.944 -2.248 0.697", "H -1.531 0.295 2.185", "H -1.874 -1.085 1.323", "H -1.915 -1.780 -1.825", "H 1.592 0.487 2.255", "H 2.993 2.747 1.949", "H 2.740 2.274 -0.394", "H 1.041 3.484 0.757", "H -0.803 -2.357 -0.922", "H -1.914 0.122 -3.237", "H -1.425 0.339 -1.741"], "saddle 1": ["N -0.080 0.046 2.008", "Si 0.330 -0.724 0.518", "N -0.717 -2.130 0.601", "O 1.793 -1.543 0.425", "N -0.132 0.046 -0.974", "Si -1.348 -0.485 -2.061", "O 1.951 1.063 0.457", "O 0.599 3.229 0.119", "H -0.917 -0.273 2.492", "H 0.055 1.046 2.122", "H -1.719 -2.003 0.720", "H -0.546 -2.906 -0.034", "H 2.464 -0.846 0.304", "H 0.352 0.907 -1.220", "H -2.706 -0.557 -1.453", "H -1.412 0.489 -3.185", "H -1.086 -1.829 -2.646", "H 2.314 1.150 1.350", "H 1.133 2.359 0.264", "H -0.328 2.963 0.193"], "intermediate 1": ["N -1.171 -0.345 -1.339", "Si 0.190 -0.050 -0.225", "N 0.890 -1.525 0.493", "O -0.946 0.119 1.161", "N 0.780 1.566 0.153", "Si 0.245 2.645 1.369", "O 1.362 -0.124 -1.594", "O -0.995 -3.141 -0.882", "H -2.081 0.012 -1.052", "H -1.018 -0.117 -2.320", "H 1.847 -1.753 0.231", "H 0.787 -1.631 1.501", "H -1.529 -0.643 1.276", "H 1.524 1.913 -0.448", "H -1.179 3.067 1.257", "H 0.438 2.168 2.767", "H 1.060 3.891 1.240", "H 1.317 -0.966 -2.068", "H -1.273 -2.249 -1.215", "H -0.249 -2.835 -0.303"], "saddle 2": ["N 0.273 1.531 0.858", "Si -0.148 0.896 -0.718", "N 1.001 0.403 -1.932", "O -0.244 2.486 -1.480", "N 0.031 -0.968 0.085", "Si 1.375 -1.381 1.120", "O -1.797 0.576 -0.983", "O -2.259 -1.235 1.080", "H 0.201 2.534 1.005", "H 0.031 1.037 1.712", "H 1.405 1.103 -2.548", "H 1.623 -0.389 -1.817", "H -1.008 2.989 -1.169", "H -0.006 -1.619 -0.706", "H 1.108 -0.898 2.497", "H 1.538 -2.860 1.177", "H 2.666 -0.810 0.657", "H -2.160 -0.095 -0.362", "H -2.567 -2.132 0.882", "H -1.065 -1.167 0.644"], "the products' complex": ["N 1.858 2.219 -1.720", "Si 0.649 1.227 -0.960", "N -0.407 0.783 -2.267", "O 1.600 -0.054 -0.432", "N 0.107 -1.730 1.309", "Si -1.310 -2.307 0.493", "O -0.227 1.832 0.230", "O -0.303 0.939 2.634", "H 1.536 3.067 -2.182", "H 2.696 2.434 -1.181", "H -1.317 0.395 -2.023", "H -0.020 0.270 -3.057", "H 1.124 -0.683 0.167", "H 0.718 -2.432 1.730", "H -2.253 -3.085 1.346", "H -0.891 -3.186 -0.627", "H -2.035 -1.127 -0.035", "H -0.275 1.293 1.668", "H -1.208 1.102 2.936", "H -0.042 -0.957 1.971"]}, "run_times": ["search by a learned potential (OrbMol-v2) plus a model of solvation, 3 runs (11 to 20 atoms): 59 to 1,226 s each on 16 vCPUs (AMD EPYC, Intel Xeon).", "convergence of saddles, with the descents to their ends, by B3LYP-D4 in C-PCM water, in PySCF, 5 runs (20 atoms): 342 to 613 s each on 8 vCPUs (AMD EPYC, Intel Xeon).", "relaxation of the lowest candidates by B3LYP-D4 in C-PCM water, in PySCF, 4 runs (20 atoms): 222 to 423 s each on 8 vCPUs (AMD EPYC, Intel Xeon).", "vibrations by B3LYP-D4 in C-PCM water, in PySCF, 6 runs (15 to 20 atoms): 123 to 350 s each on 16 vCPUs (AMD EPYC, Intel Xeon).", "def2-TZVPD single points in PySCF, in four functionals in SMD water, and in ωB97M-V also in C-PCM and a vacuum, 12 runs (3 to 20 atoms): 18 to 444 s each on 4 vCPUs (AMD EPYC, Intel Xeon).", "relaxation of the lowest candidates by B3LYP-D4 in C-PCM water, in PySCF, 5 runs (3 to 15 atoms): 17 to 186 s each on 4 vCPUs (AMD EPYC).", "search by a learned potential (OrbMol-v2) plus a model of solvation, 3 runs (3 to 7 atoms): 10 to 234 s each on 4 vCPUs (AMD EPYC).", "vibrations by B3LYP-D4 in C-PCM water, in PySCF, 4 runs (3 to 11 atoms): 7 to 155 s each on 4 vCPUs (AMD EPYC)."]}